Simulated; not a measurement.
{"formula": "RbY3F10", "space_group": "P6_3mc", "property": "effective masses", "method": {"name": "r²SCAN without spin–orbit coupling or phonons, as the bare bands' conductivity masses, averaged over each edge's carriers at 300 K", "program": "The DFT code and BoltzTraP2 26.3.1", "known_error": "We have no test on bands as narrow as its holes', whose masses depend strongly on the functional, and whose real carriers often hop as small polarons, while in our tests the electrons' masses of 12 semiconductors were 8% off HSE06's."}, "notes": ["A carrier's mass is the harmonic mean over directions.", "The distance to the next band is the least at one k-point, among the states within 0.1 eV of the edge.", "A density-of-states mass gives the effective density of states at 300 K, and can lie under the conductivity mass where a band isn't parabolic.", "Values are capped at 50 mₑ. A heavier mass is only rough, and the interpolation's noise can make it far too light.", "The remaining notes are on the crystal's structure and ground state.", "The gap of a halide in r²SCAN is typically 25 to 35% too narrow, by our tests."], "structure": {"cell": {"a": 8.194, "c": 13.383}, "sites": [["Rb", "2a", 0, 0, 0], ["Rb", "2b", "1/3", "2/3", 0.2423], ["Y", "6c", 0.1742, 0.8258, 0.7486], ["Y", "6c", 0.4941, 0.5059, 0.9882], ["F", "2b", "1/3", "2/3", 0.0327], ["F", "2b", "1/3", "2/3", 0.6997], ["F", "6c", 0.1103, 0.8897, 0.2808], ["F", "6c", 0.184, 0.816, 0.9243], ["F", "6c", 0.2222, 0.7778, 0.451], ["F", "6c", 0.4801, 0.5199, 0.8135], ["F", "12d", 0.0036, 0.3384, 0.6185]], "relaxed_in": "r²SCAN", "starting_structure": "a measured one from the Crystallography Open Database"}, "values": {"electron_mass_mₑ": 1.2, "electron_masses_by_direction_mₑ": {"in the ab plane": 1.2, "along c": 1.3}, "electron_density_of_states_mass_mₑ": 1.1, "effective_density_of_conduction_states_at_300_K_per_cm3": 2.9e+19, "conduction_bottom_at": "Γ", "distance_to_the_next_conduction_band_eV": 0.12, "hole_mass_mₑ": "over 50", "hole_masses_by_direction_mₑ": {"in the ab plane": 46, "along c": "over 50"}, "hole_density_of_states_mass_mₑ": 31, "effective_density_of_valence_states_at_300_K_per_cm3": 4.3e+21, "valence_top_at": "M", "distance_to_the_next_valence_band_eV": 0.0}, "ground_state": {"method": "r²SCAN", "program": "dft", "energy_above_hull_meV_per_atom": 0, "magnetic_order": "none"}, "notes_on_the_results": {"notes": ["The valence band comes within 0.02 eV of its top at Γ too.", "Holes, whose edge lies at M: 46.3 mₑ in the ab plane and 64 along c, with a harmonic mean of 51. Their band comes within 0.02 eV of that edge at Γ, where the gap counts as direct. Their density-of-states mass, with all bands and valleys, is 31.0 mₑ. At the edge's own wavevector, the next band lies 0.03 eV lower. Among the states within 0.1 eV of the edge, that vertical distance falls to zero."]}, "run_times": {"this_property": ["r²SCAN single point with band energies, 6 runs (56 atoms, 18 k-points): from 20 s (bands at 10 k-points) to 11 min (bands at 320 k-points) on 16 vCPUs (Intel Xeon), summing to 23 min.", "r²SCAN single point with band energies (56 atoms, 18 k-points, bands at 1 k-point): 44 s on 4 vCPUs (Intel Xeon).", "BoltzTraP2, band interpolation and Boltzmann transport (56 atoms, 28 bands, 85 irreducible k-points): 10 s on 4 vCPUs (Intel Xeon).", "Together these used 6.1 vCPU-hours."]}}